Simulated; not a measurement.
{"formula": "Ta2MnRu", "space_group": "Fm-3m", "property": "Bader charges", "method": {"name": "r²SCAN, with Bader's analysis of the density", "program": "our DFT code", "known_error": "In our tests on over 100 crystals, our DFT code's and VASP's mean charges of an element differed by 0.01 e in the median, and by about 0.3 e at most, in perchlorates, where our DFT code's match a calculation with all the electrons."}, "notes": ["A Bader charge is not an oxidation state: in a salt it's usually smaller, and in an alloy it also counts how the atoms share the space.", "Our own script averages the atoms' charges, and gives any maximum of the density on a bond between two like atoms of a non-metal or metalloid to those atoms.", "Electrons between the atoms, as in an electride, count as an atom's unless the density has a maximum there.", "The values leave out spin–orbit coupling."], "structure": {"cell": {"a": 6.207}, "sites": [["Ta", "8c", 0.25, 0.25, 0.25], ["Mn", "4a", 0, 0, 0], ["Ru", "4b", 0.5, 0.5, 0.5]], "relaxed_in": "r²SCAN", "starting_structure": "a calculated one from the Alexandria database"}, "values": {"mean_charges_e": {"Ta": 1.0, "Mn": -0.48, "Ru": -1.52}, "mean_basin_volumes_Å3": {"Ta": 13.9, "Mn": 13.4, "Ru": 18.6}}, "ground_state": {"method": "r²SCAN", "program": "our DFT code", "energy_above_hull_meV_per_atom": 63, "magnetic_order": "none"}, "run_times": {"this_property": ["Our DFT code, r²SCAN single point with Bader charges (4 atoms, 15×15×15 k-mesh): 19 s on 4 vCPUs (Intel Xeon)."]}}